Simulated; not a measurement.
{"formula": "BaLu2S4", "space_group": "Pnma", "property": "spin–orbit splittings at the band edges", "method": {"name": "r²SCAN with spin–orbit coupling", "program": "dft", "known_error": "In our tests on 11 semiconductors with no atom heavier than tellurium, r²SCAN's split-off energies were typically 5% under the measured ones (in Carrier and Wei, arXiv:cond-mat/0403409), while its gaps are usually too narrow, and its spin splittings have had only one test against measurement (Sakano et al., arXiv:1205.3005)."}, "notes": ["The bands, and so the gap, were made self-consistent with spin–orbit coupling, with no atom moved.", "The crystal has an inversion, which with time reversal keeps every level twofold, so no band's spins are split.", "The remaining notes are on the crystal's structure and ground state.", "The gap in r²SCAN is typically 20 to 30% too narrow, by our tests."], "caution": "Some of these results are doubtful; see the notes after them.", "values": {"r²SCAN_gap_without_the_coupling_eV": 2.03, "r²SCAN_gap_with_the_coupling_eV": 2.01, "valence_top_at": "Γ", "conduction_bottom_at": "Γ", "valence_spin_splitting_meV": 0, "valence_spin_splitting_coefficient_α_eV_Å": 0, "conduction_spin_splitting_meV": 0, "conduction_spin_splitting_coefficient_α_eV_Å": 0}, "structure": {"cell": {"a": 12.17, "b": 3.959, "c": 14.304}, "sites": [["Ba", "4c", 0.241, 0.25, 0.1631], ["Lu", "4c", 0.064, 0.25, 0.3914], ["Lu", "4c", 0.0794, 0.25, 0.8994], ["S", "4c", 0.0819, 0.25, 0.5756], ["S", "4c", 0.2941, 0.25, 0.8426], ["S", "4c", 0.3787, 0.25, 0.5235], ["S", "4c", 0.4757, 0.25, 0.2833]], "relaxed_in": "r²SCAN", "starting_structure": "a measured one from the Crystallography Open Database"}, "ground_state": {"method": "r²SCAN", "program": "dft", "energy_above_hull_meV_per_atom": 0, "magnetic_order": "none"}, "notes_on_the_results": {"notes": ["Without the coupling, the valence edge at Γ has three levels within 150 meV. With it, the second pair of levels there lies 105 meV lower than the first, and the third 190 meV lower. The closest fit to one threefold level has a split-off energy of 99 meV. That doesn't count as a value, since without the coupling another level lies only 54 meV beyond them, and may be among those pairs.", "Without the coupling, the conduction edge isn't a threefold level that lies clear of the other bands, so it gets no split-off energy."]}, "run_times": {"this_property": ["r²SCAN+SOC single point with band energies (28 atoms, 12 k-points, with a search for the band edges over many further k-points): 91 s on 16 vCPUs (AMD EPYC)."]}}